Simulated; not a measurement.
{"formula": "Cu2CoSiO5", "space_group": "C2/m", "property": "phonon spectrum", "method": {"name": "harmonic phonons by finite displacements in r²SCAN+U", "program": "The DFT code for the forces and phonopy 4.13 for the interpolation, with our own scripts for the force constants and sums", "known_error": "In our tests of r²SCAN on magnetic insulators, mostly with a U, the highest optical frequency at Γ, without any longitudinal shift, was typically 1% from the measured one and at worst 35% (17 crystals), and the entropy, which lacks the spins' part, up to 22% too low (4)."}, "notes": ["The force constants are from frozen waves at 8 distinct wavevectors, on a superlattice that is at least 11 Å across.", "Its magnetic state has less symmetry than its space group, as has any distortion that comes with it, which can split modes, and where it makes two kinds of one named point, the softer is listed.", "The LO–TO splitting is from Born charges and ε∞ found by perturbation theory with PBEsol+U, on the crystal as relaxed in PBEsol+U, with a U of 3.32 eV on Co and 7 eV on Cu, so the longitudinal modes and the highest frequency are less sure than the rest.", "The optical frequencies at Γ are without the shift of the longitudinal modes.", "The sums over the modes are given whether or not the crystal survives to each temperature, and leave out anharmonicity, thermal expansion and the spins' part.", "An instability between the calculated wavevectors could be missed, as could a weak one to a uniform strain.", "The Debye temperature is that of a Debye spectrum with the same mean frequency, and can lie far from the usual one, which rests on the sound waves.", "The dispersion's lines are in the reciprocal axes of the conventional cell, and run from Γ up to the wave that doubles the primitive cell. A point with * is interpolated, which is least sure for the lowest branches, and can make a real mode imaginary. At ζ = 0 the longitudinal modes have their shift for that direction. The moments make some equivalent directions unlike. Each line is only one of those, and its indices don't say which.", "Wavevectors q are in the reciprocal axes of the conventional cell.", "The remaining notes are on the crystal's structure and ground state.", "r²SCAN binds monovalent Cu in oxides too weakly against divalent Cu and the metal, by about 0.1 eV for each Cu atom in our test against measurement. So it makes Cu₂O unstable against CuO and Cu, though the real one is stable.", "r²SCAN+U can choose the wrong magnetic order, or give one to a crystal that really has none."], "caution": "The crystal's structure or ground state is in some doubt; see the notes after the results.", "structure": {"cell": {"a": 9.453, "b": 6.26, "c": 7.899, "beta": 118.43}, "sites": [["Cu", "4e", 0.25, 0.25, 0], ["Cu", "4i", 0.1109, 0, 0.199], ["Co", "4h", 0, 0.2647, 0.5], ["Si", "4i", 0.2724, 0, 0.651], ["O", "4i", 0.1082, 0, 0.4378], ["O", "4i", 0.1272, 0, 0.9681], ["O", "4i", 0.4346, 0, 0.6312], ["O", "8j", 0.2464, 0.218, 0.7482]], "relaxed_in": "r²SCAN+U (U = 2.3 eV on Co)", "starting_structure": "a calculated one from the Open Quantum Materials Database"}, "values": {"has_imaginary_modes": false, "highest_frequency_cm-1": 1011, "optical_frequencies_at_gamma_cm-1": [102, 105, 114, 117, 126, 139, 143, 154, 157, 172, 187, 208, 209, 232, 234, 234, 238, 247, 273, 276, 286, 296, 302, 308, 322, 368, 377, 380, 425, 453, 466, 468, 472, 492, 503, 515, 519, 521, 555, 557, 576, 580, 605, 835, 839, 852, 853, 874, 888, 933, 966], "highest_longitudinal_frequency_at_gamma_cm-1": 989, "frequencies_at_zone_boundary_cm-1": {"q = (1, 0, 0)": [46, 80, 103, 111, 115, 133, 134, 143, 145, 158, 169, 169, 187, 190, 204, 208, 215, 228, 229, 238, 261, 273, 283, 287, 299, 309, 327, 340, 344, 381, 390, 400, 422, 464, 464, 472, 475, 504, 513, 520, 547, 565, 571, 574, 592, 612, 837, 847, 847, 849, 874, 890, 944, 1002], "q = (1/2, 1/2, 0)": [52, 94, 98, 100, 115, 118, 132, 135, 141, 155, 160, 171, 180, 196, 204, 207, 217, 236, 239, 248, 263, 264, 276, 282, 286, 309, 320, 324, 362, 366, 426, 426, 436, 452, 460, 467, 486, 488, 531, 544, 548, 558, 560, 575, 584, 607, 835, 837, 844, 851, 896, 900, 951, 979], "q = (1, 0, 1/2)": [61, 89, 95, 105, 110, 114, 122, 125, 148, 166, 182, 185, 189, 196, 197, 208, 215, 216, 234, 253, 260, 262, 270, 294, 306, 308, 323, 336, 359, 368, 400, 418, 422, 446, 450, 476, 483, 483, 507, 534, 541, 561, 566, 586, 602, 618, 837, 842, 848, 851, 877, 886, 939, 1011], "q = (0, 0, 1/2)": [67, 68, 77, 80, 100, 107, 114, 121, 135, 139, 160, 173, 182, 189, 198, 201, 207, 209, 241, 243, 262, 275, 284, 286, 291, 301, 338, 344, 358, 377, 384, 442, 450, 454, 470, 477, 483, 496, 517, 534, 536, 553, 559, 578, 580, 611, 832, 842, 856, 878, 884, 910, 942, 966], "q = (1/2, 1/2, 1/2)": [74, 83, 95, 110, 117, 121, 127, 136, 137, 149, 157, 168, 176, 183, 201, 212, 236, 238, 245, 250, 259, 264, 268, 278, 289, 308, 334, 337, 356, 357, 417, 426, 441, 453, 461, 461, 478, 492, 530, 534, 543, 560, 571, 573, 583, 613, 834, 837, 846, 852, 894, 908, 938, 986]}, "dispersion_cm-1": {"(ζ, 0, 0)": {"ζ = 0": [0, 0, 0, 102, 106, 114, 117, 126, 143, 148, 154, 157, 172, 187, 208, 209, 232, 234, 235, 247, 256, 273, 286, 290, 299, 308, 320, 322, 368, 377, 380, 425, 456, 466, 468, 473, 492, 503, 518, 521, 541, 555, 576, 576, 580, 605, 835, 842, 852, 859, 875, 888, 966, 970], "ζ = 1/2*": [39, 65, 89, 97, 110, 123, 126, 130, 147, 153, 158, 167, 175, 194, 204, 210, 221, 227, 233, 239, 246, 282, 291, 293, 297, 310, 319, 329, 351, 378, 392, 409, 446, 456, 464, 477, 483, 514, 515, 518, 544, 558, 565, 576, 592, 607, 836, 845, 848, 858, 874, 889, 953, 989], "ζ = 1": [46, 80, 103, 111, 115, 133, 134, 143, 145, 158, 169, 169, 187, 190, 204, 208, 215, 228, 229, 238, 261, 273, 283, 287, 299, 309, 327, 340, 344, 381, 390, 400, 422, 464, 464, 472, 475, 504, 513, 520, 547, 565, 571, 574, 592, 612, 837, 847, 847, 849, 874, 890, 944, 1002]}, "(0, ζ, 0)": {"ζ = 0": [0, 0, 0, 102, 114, 114, 118, 126, 139, 143, 154, 158, 172, 187, 209, 213, 232, 234, 236, 238, 247, 273, 277, 286, 302, 308, 314, 322, 373, 377, 387, 425, 453, 466, 469, 479, 492, 503, 515, 521, 532, 555, 557, 576, 605, 619, 835, 840, 852, 853, 888, 930, 935, 966], "ζ = 1/2*": [46, 85, 102, 110, 116, 121, 126, 138, 152, 156, 158, 175, 175, 190, 199, 210, 212, 230, 235, 254, 256, 266, 276, 280, 283, 319, 320, 331, 361, 381, 394, 429, 437, 452, 462, 471, 484, 494, 523, 544, 554, 558, 562, 571, 588, 610, 834, 836, 845, 848, 892, 919, 938, 978], "ζ = 1": [46, 80, 103, 111, 115, 133, 134, 143, 145, 158, 169, 169, 187, 190, 204, 208, 215, 228, 229, 238, 261, 273, 283, 287, 299, 309, 327, 340, 344, 381, 390, 400, 422, 464, 464, 472, 475, 504, 513, 520, 547, 565, 571, 574, 592, 612, 837, 847, 847, 849, 874, 890, 944, 1002]}, "(0, 0, ζ)": {"ζ = 0": [0, 0, 0, 102, 106, 114, 117, 126, 143, 144, 155, 157, 172, 187, 208, 209, 232, 234, 234, 247, 261, 273, 276, 286, 297, 302, 308, 322, 370, 377, 391, 425, 457, 466, 470, 483, 492, 503, 517, 520, 532, 555, 566, 576, 581, 605, 835, 843, 852, 874, 888, 904, 942, 966], "ζ = 1/4*": [36, 37, 80, 95, 105, 106, 109, 119, 140, 144, 153, 156, 178, 194, 203, 208, 209, 236, 238, 241, 263, 271, 285, 285, 293, 298, 318, 340, 362, 381, 385, 433, 456, 462, 470, 479, 490, 495, 517, 530, 534, 557, 559, 577, 580, 608, 833, 842, 854, 876, 887, 907, 942, 966], "ζ = 1/2": [67, 68, 77, 80, 100, 107, 114, 121, 135, 139, 160, 173, 182, 189, 198, 201, 207, 209, 241, 243, 262, 275, 284, 286, 291, 301, 338, 344, 358, 377, 384, 442, 450, 454, 470, 477, 483, 496, 517, 534, 536, 553, 559, 578, 580, 611, 832, 842, 856, 878, 884, 910, 942, 966]}}, "density_of_states": {"bin_width_cm-1": 100, "percent_of_modes": [6, 21, 19, 10, 13, 14, 2, 0, 10, 5, 0]}, "mean_frequency_cm-1": 397, "mean_frequency_by_element_cm-1": {"Cu": 203, "Co": 191, "Si": 572, "O": 481}, "debye_temperature_of_the_mean_frequency_K": 762, "widest_gap_cm-1": 213, "branch_groups": [{"branches": 46, "range_cm-1": [0, 619], "kinetic_energy_percent": {"O": 53, "Cu": 26, "Co": 13}}, {"branches": 8, "range_cm-1": [832, 1011], "kinetic_energy_percent": {"O": 69, "Si": 30}}], "zero_point_energy_meV_per_atom": 73.9, "vibrational_free_energy_meV_per_atom": {"50 K": 74, "100 K": 72, "200 K": 64, "298 K": 48, "600 K": -35, "1000 K": -199}, "vibrational_entropy_J_per_K_mol_atoms": {"50 K": 1.2, "100 K": 4.6, "200 K": 12.1, "298 K": 18.6, "600 K": 33.1, "1000 K": 45.1}, "isochoric_heat_capacity_J_per_K_mol_atoms": {"50 K": 2.7, "100 K": 7.6, "200 K": 14.3, "298 K": 18.2, "600 K": 22.6, "1000 K": 24.0}, "isochoric_specific_heat_at_298_K_J_per_g_K": 0.556, "mean_on_site_force_constant_N_per_m": {"Cu": 214, "Co": 159, "Si": 688, "O": 269}, "rms_displacement_along_one_axis_at_298_K_Å": {"Cu": 0.087, "Co": 0.087, "Si": 0.07, "O": 0.085}, "rms_displacement_along_one_axis_at_0_K_Å": {"Cu": 0.042, "Co": 0.044, "Si": 0.041, "O": 0.055}, "rms_displacement_by_axis_at_298_K_Å": {"Cu": {"a": 0.083, "b": 0.103, "c": 0.065}, "Co": {"a": 0.078, "b": 0.071, "c": 0.096}, "Si": {"a": 0.069, "b": 0.071, "c": 0.063}, "O": {"a": 0.085, "b": 0.085, "c": 0.077}}}, "ground_state": {"method": "r²SCAN+U", "program": "dft", "energy_above_hull_meV_per_atom": 37, "magnetic_order": "antiferromagnetic"}, "notes_on_the_results": {"notes": ["The zone's boundary is listed only where a wave doubles the cell. The softest mode there has 85% of its kinetic energy on Cu and 12% on O, and moves the atoms mostly along b. Cu moves furthest.", "The forces are those of its calculated antiferromagnetic order at 0 K.", "The remaining notes are on the crystal's structure and ground state.", "In its magnetic order, a distortion shifts atoms by up to 0.04 Å, which is averaged out in the structure that is given.", "The crystal has moments on Cu, which has no U, and in our tests on such compounds the gap in r²SCAN+U was typically a third of HSE06's."]}, "run_times": {"this_property": ["r²SCAN+U single point, 259 runs (spin-polarised): from 47 s (36 atoms, 72 k-points) to 4.4 min (72 atoms, 36 k-points) on 16 vCPUs (AMD EPYC), summing to 9.2 h.", "PBEsol+U single point, 3 runs (36 atoms, spin-polarised): from 14 s (24 k-points) to 36 s (112 k-points) on 16 vCPUs (AMD EPYC), summing to 69 s.", "PBEsol+U search for the lowest filling of the orbitals (36 atoms, 9 k-points, spin-polarised, light settings): 1.9 min on 4 vCPUs (AMD EPYC).", "PBEsol+U relaxation (36 atoms, 24 k-points, spin-polarised, 6 steps): 29 s on 16 vCPUs (AMD EPYC).", "PBEsol+U single point with band energies, 3 runs (36 atoms, 112 k-points, spin-polarised): from 34 s (bands at 15 k-points) to 74 s (bands at 104 k-points) on 16 vCPUs (AMD EPYC), summing to 2.8 min.", "PBEsol+U DFPT permittivity and Born charges with their ground state (36 atoms, 40 k-points, 96-point k-mesh for the field's response in a reduced basis, spin-polarised): 12 min on 32 vCPUs (AMD EPYC).", "phonopy, phonon spectrum and thermal properties from given force constants (18 atoms): 36 s on 4 vCPUs (Intel Xeon).", "phonopy, phonon density of states from given force constants (18 atoms): 16 s on 4 vCPUs (Intel Xeon).", "phonopy, phonon dispersion from given force constants (18 atoms): 2 s on 4 vCPUs (Intel Xeon).", "Together these used 155 vCPU-hours."]}}